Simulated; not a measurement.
{"material": "monolayer phosphorene on Ta₂Se", "family": "contacts to monolayer semiconductors", "design": {"channel": "phosphorene", "contact": "Ta2Se", "face": null}, "system": "monolayer phosphorene on Ta₂Se", "channel": "phosphorene", "contact": "Ta₂Se", "contact_structure": "tetragonal", "contact_face": "(001)", "method": "One unstrained sheet on a slab of the contact, relaxed in r²SCAN+rVV10 by our DFT code, with 0.1 eV of Gaussian smearing, from a structure that the learned potential PET-MAD had chosen and relaxed. The free sheet's HSE06 band edges, with spin–orbit shifts from r²SCAN in VASP, are placed by the electrostatic potential at the sheet's innermost atoms. The values are the cells' weighted mean.", "check_against_measurements": {"summary": "Against published spectra of 18 monolayers on clean conductors (such as those of Bruix et al.), hole barriers were 0.20 eV off (root mean square, and 0.64 at worst), and the change from one channel to another 0.13 eV off, while three monolayer transistors' electron barriers (Xing et al. and Liu et al.) were 0.16 to 0.63 eV under the calculated ones. The change from one contact to another is much less sure: in those spectra it was 0.23 eV off, no better than predicting no change (0.20), and in devices, mostly of thicker flakes that were calculated as one sheet, it was 0.34 eV off against 0.42, a gain that rests on one laboratory's series, with only 5 of 14 large calculated changes measured at half their size or more. One more measured contact gave no result, as its relaxation didn't settle. A later comparison, with one spectrum each of MoSSe, WSSe, PtTe₂, phosphorene, arsenene and PbI₂ (such as that of Sakano et al.), was worse: their hole barriers were 0.38 eV off (0.73 for phosphorene), and a change of channel 0.41 eV, against 0.73 for predicting none. Beyond those, only the dichalcogenides of Mo and W, PtSe₂, InSe and GaSe were compared. The other properties, the metallic compounds and most of the other contacts weren't.", "properties": {"electron barrier": {"bar": "missed, with an error of 0.23 eV in a change of contact in spectra, against 0.20 for predicting no change, though it met the bar in devices and, over all the spectra, for a change of channel", "least_change_taken_as_resolved": "0.45 eV"}, "hole barrier": {"bar": "missed, with an error of 0.23 eV in a change of contact in spectra, against 0.20 for predicting no change, though it met the bar in devices and, over all the spectra, for a change of channel", "least_change_taken_as_resolved": "0.45 eV"}}, "failed": {"a barrier's change between two contacts, against spectra": "an error in a change of 0.23 eV, against a bar of 0.40 and 0.20 for predicting no change, though it beat that against devices"}}, "limits": "This is an ideal, clean and static contact to an undoped sheet, unlike a metal that is evaporated straight onto one. The free sheet's edges are moved rigidly, which leaves out the contact's screening of the gap and the mixing of their states. Barriers read from transistors can be far lower. Only pure Fe, Co and Ni have spin, and no charge density wave is looked for, though a contact's free top layer can relax into one. The sheet can shift one thin slab's work function by up to about 0.3 eV.", "definitions": "The electron barrier is the sheet's conduction edge less the Fermi level, and the hole barrier the Fermi level less its valence edge. The spacing is between the two facing planes of atoms. The work of separation parts the two without letting either relax.", "free_sheet": {"structure": "black phosphorus", "lattice_A": [3.287, 4.587], "ionisation_energy_eV": 5.432, "electron_affinity_eV": 3.915}, "values": {"electron_barrier_eV": 0.317, "hole_barrier_eV": 1.2, "work_function_of_slab_underside_eV": 3.76, "vacuum_level_change_on_adding_sheet_eV": 0.514, "rigid_work_of_separation_J_per_m2": 0.362, "spacing_between_outer_planes_A": 3.325}, "cells": [{"contact_thickness": "1 layer", "contact_strains": [0.0214, -0.0241], "area_A2": 45.22, "weight": 1, "values": {"electron_barrier_eV": 0.317, "hole_barrier_eV": 1.2, "work_function_of_slab_underside_eV": 3.76, "vacuum_level_change_on_adding_sheet_eV": 0.514, "rigid_work_of_separation_J_per_m2": 0.362, "spacing_between_outer_planes_A": 3.325}, "largest_force_eV_per_A": 0.019, "structure_from_learned_potential": {"cell_A": [[3.287, 0.0, 0.0], [0.0, 13.76, 0.0], [0.0, 0.0, 26.646]], "symbols": ["P", "P", "P", "P", "P", "P", "P", "P", "P", "P", "P", "P", "Se", "Se", "Se", "Se", "Ta", "Ta", "Ta", "Ta", "Ta", "Ta", "Ta", "Ta", "Ta", "Ta", "Ta", "Ta", "Ta", "Ta", "Ta", "Ta", "Se", "Se", "Se", "Se"], "positions_A": [[0.135, 0.645, 19.646], [1.778, 2.104, 19.616], [1.778, 2.926, 17.53], [0.136, 4.393, 17.532], [0.136, 5.223, 19.615], [1.779, 6.681, 19.614], [1.777, 7.51, 17.535], [0.136, 8.974, 17.538], [0.135, 9.814, 19.614], [1.778, 11.269, 19.594], [1.777, 12.118, 17.52], [0.135, 13.584, 17.565], [0.003, 10.327, 14.212], [0.005, 6.882, 14.219], [0.004, 3.442, 14.194], [0.002, 0.006, 14.18], [1.643, 12.035, 12.976], [1.644, 8.604, 12.992], [1.645, 5.17, 12.986], [1.643, 1.723, 12.978], [0.0, 10.32, 11.365], [0.001, 6.881, 11.367], [0.001, 3.44, 11.356], [-0.0, -0.0, 11.352], [1.643, 12.04, 9.828], [1.643, 8.6, 9.828], [1.643, 5.16, 9.828], [1.643, 1.72, 9.828], [0.0, 10.32, 8.215], [0.0, 6.88, 8.215], [0.0, 3.44, 8.215], [0.0, 0.0, 8.215], [1.643, 12.04, 7.0], [1.643, 8.6, 7.0], [1.643, 5.16, 7.0], [1.643, 1.72, 7.0]]}, "structure_after_dft": {"cell_A": [[3.287, 0.0, 0.0], [0.0, 13.76, 0.0], [0.0, 0.0, 26.646]], "symbols": ["P", "P", "P", "P", "P", "P", "P", "P", "P", "P", "P", "P", "Se", "Se", "Se", "Se", "Ta", "Ta", "Ta", "Ta", "Ta", "Ta", "Ta", "Ta", "Ta", "Ta", "Ta", "Ta", "Ta", "Ta", "Ta", "Ta", "Se", "Se", "Se", "Se"], "positions_A": [[0.143, 0.649, 19.678], [1.786, 2.122, 19.656], [1.785, 2.927, 17.543], [0.142, 4.405, 17.546], [0.142, 5.222, 19.651], [1.786, 6.692, 19.644], [1.785, 7.497, 17.533], [0.142, 8.969, 17.525], [0.143, 9.817, 19.614], [1.786, 11.284, 19.598], [1.787, 12.14, 17.508], [0.144, 13.615, 17.568], [-0.001, 10.321, 14.213], [0.003, 6.879, 14.227], [0.001, 3.442, 14.21], [-0.002, 0.003, 14.197], [1.642, 12.039, 12.982], [1.645, 8.6, 12.995], [1.646, 5.166, 12.987], [1.643, 1.726, 12.973], [-0.0, 10.318, 11.365], [0.001, 6.88, 11.367], [0.0, 3.442, 11.359], [-0.0, -0.001, 11.356], [1.643, 12.04, 9.831], [1.643, 8.6, 9.831], [1.643, 5.16, 9.831], [1.643, 1.72, 9.831], [0.0, 10.32, 8.214], [0.0, 6.88, 8.214], [0.0, 3.44, 8.214], [0.0, 0.0, 8.214], [1.643, 12.04, 6.982], [1.643, 8.6, 6.982], [1.643, 5.16, 6.982], [1.643, 1.72, 6.982]]}}], "notes_on_the_results": {"notes": ["in the slab's own method the sheet's conduction edge lies at +0.06 eV from the Fermi level, so with 0.1 eV of smearing electrons enter that band and hold the Fermi level there; the electron barrier uses HSE06's edge with its spin–orbit shift, which lies at +0.26 eV from that one"]}, "run_times": ["starting structure from the learned potential PET-MAD (36 atoms): 26 s on 16 vCPUs (AMD EPYC).", "r²SCAN+rVV10 relaxation in our DFT code (36 atoms): 161 s on 16 vCPUs (AMD EPYC).", "r²SCAN+rVV10 single point in our DFT code (36 atoms): 69 s on 16 vCPUs (AMD EPYC).", "r²SCAN+rVV10 single points on the whole and its two parts in our DFT code (36 atoms): 78 s on 16 vCPUs (AMD EPYC)."]}